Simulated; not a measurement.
{"formula": "Gd5Lu3O12", "space_group": "I2_12_12_1", "property": "lattice thermal conductivity", "of": {"temperature_K": 300}, "method": {"name": "the phonons' Boltzmann equation with three-phonon, four-phonon and isotope scattering but none by spins, and wave-like tunnelling between branches, on forces from r²SCAN", "program": "The DFT code, phono3py 4.13 and FourPhonon 1.3, with our own scripts for the force constants", "known_error": "In our test of r²SCAN near 300 K on 44 crystals that are bonded in three dimensions, it lay typically 13% above single crystals' measured values and 50% above polycrystals', and one in ten was off by a factor of 2. None of those was a metal or a magnet, or held hydrogen."}, "notes": ["Gd and Lu are ordered here on sites with like surroundings, over which a real sample may mix them at random. The conductivity is the ordered model's. Scattering by disorder is left out, so the disordered alloy's may be several times lower, above all where it mixes unlike masses.", "The conductivity is a mean over directions, for the perfect lattice as it is at 0 K, whether or not that survives to this temperature.", "The force constants were fitted to the forces in 70 randomly displaced supercells, with Born charges found by perturbation theory with PBEsol, on the crystal as relaxed in that.", "The forces are those of the ferrimagnetic state that was calculated, at 0 K. Heat that the spins carry is left out, and so is their scattering of phonons. That scattering would lower the lattice's part, above all where the spins are disordered. In our test at 300 K, MnF₂, MnO and MnTe, and NiO and Fe₂O₃ with a U, came out at 0.7 to 1.4 times their measured conductivities, but Cr₂O₃ at 3.4 times.", "The strongest bonds set the cubic forces' share, which says little of a loosely held atom.", "The carriers' medians are weighted by the heat that each mode carries, and that of the free path needn't be the product of the other two. These medians follow whichever modes still carry the heat, so more scattering can raise them.", "Branches are counted from the lowest at each wavevector.", "The phonons' mesh has 250 wavevectors, and a listed mode's share of the heat is that of all its equivalent wavevectors together. The modes nearest Γ also stand for the longer waves that the mesh misses, so their shares, and those of the lowest frequencies, depend on the mesh.", "Tunnelling between branches is in the conductivity, and is left out of the shares of the heat and of the medians.", "An element's sites are numbered in the order in which the structure lists them.", "The heat capacity and the diffusivity too are the vibrations' alone.", "Wavevectors q are in the reciprocal axes of the conventional cell.", "The remaining notes are on the crystal's structure and ground state.", "The gap in r²SCAN is typically 20 to 30% too narrow, by our tests.", "r²SCAN can choose the wrong magnetic order, or give one to a crystal that really has none."], "caution": "The crystal's structure or ground state is in some doubt; see the notes after the results.", "values": {"conductivity_W_per_m_K": 10, "conductivity_by_axis_W_per_m_K": {"a": 10, "b": 10, "c": 9.9}, "isotopically_pure_conductivity_W_per_m_K": 10, "conductivity_in_100_nm_grains_W_per_m_K": 4.9, "conductivity_by_axis_within_one_100_nm_grain_W_per_m_K": {"a": 4.9, "b": 5.0, "c": 4.8}, "frequency_below_which_heat_is_carried_in_100_nm_grains_cm-1": {"50%": 66, "90%": 139}, "percent_of_heat_by_the_lowest_three_branches_in_100_nm_grains": 56, "lattice_thermal_diffusivity_mm2_per_s": 4.5, "isochoric_heat_capacity_MJ_per_m3_K": 2.27, "heat_carriers": {"median_free_path_nm": 140, "median_speed_km_per_s": 2.6, "median_lifetime_ps": 45, "percent_of_heat_capacity_that_carries_half_the_heat": 0.53}, "frequency_below_which_heat_is_carried_cm-1": {"50%": 46, "90%": 105}, "percent_of_heat_by_frequency_cm-1": {"0 to 40": 37, "40 to 60": 31, "60 to 80": 16, "80 to 100": 4, "100 to 120": 3, "120 to 140": 3, "over 140": 4}, "percent_of_heat_by_branch": {"1": 27, "2": 23, "3": 28, "4": 2, "5": 2, "6": 1, "7 to 120": 17}, "modes_that_carry_the_most_heat": [{"branch": 3, "at": "q = (0, 0, 1/5)", "equivalent_wavevectors": 2, "frequency_cm-1": 32, "speed_km_per_s": 5.1, "lifetime_ps": 120, "percent_of_heat": 3.2}, {"branch": 3, "at": "q = (1/5, 0, 0)", "equivalent_wavevectors": 2, "frequency_cm-1": 32, "speed_km_per_s": 5.0, "lifetime_ps": 110, "percent_of_heat": 3.1}, {"branch": 3, "at": "q = (0, 1/5, 0)", "equivalent_wavevectors": 2, "frequency_cm-1": 32, "speed_km_per_s": 5.1, "lifetime_ps": 110, "percent_of_heat": 3.0}, {"branch": 3, "at": "q = (1/5, 1/5, 1/5)", "equivalent_wavevectors": 8, "frequency_cm-1": 57, "speed_km_per_s": 5.0, "lifetime_ps": 33, "percent_of_heat": 2.8}, {"branch": 3, "at": "q = (1/5, 1/5, 0)", "equivalent_wavevectors": 4, "frequency_cm-1": 47, "speed_km_per_s": 5.0, "lifetime_ps": 51, "percent_of_heat": 2.4}, {"branch": 3, "at": "q = (1/5, 0, 1/5)", "equivalent_wavevectors": 4, "frequency_cm-1": 46, "speed_km_per_s": 5.0, "lifetime_ps": 50, "percent_of_heat": 2.3}, {"branch": 3, "at": "q = (0, 1/5, 1/5)", "equivalent_wavevectors": 4, "frequency_cm-1": 46, "speed_km_per_s": 5.0, "lifetime_ps": 50, "percent_of_heat": 2.3}, {"branch": 1, "at": "q = (1/5, 0, 1/5)", "equivalent_wavevectors": 4, "frequency_cm-1": 22, "speed_km_per_s": 2.5, "lifetime_ps": 180, "percent_of_heat": 2.1}], "heat_capacity_weighted_anharmonic_linewidth_percent_of_frequency": 1.5, "cubic_forces_at_classical_thermal_displacements_percent_of_harmonic": 15, "four_phonon_percent_of_heat_carrying_phonons_scattering": 3, "tunnelling_percent_of_conductivity": 7}, "structure": {"cell": {"a": 10.626, "b": 10.629, "c": 10.655}, "sites": [["Gd", "4a", 0.0332, 0, 0.25], ["Gd", "4b", 0.25, 0.4687, 0], ["Gd", "4b", 0.25, 0.9666, 0], ["Gd", "4c", 0, 0.25, 0.0314], ["Gd", "4c", 0, 0.25, 0.5353], ["Lu", "4a", 0.5344, 0, 0.25], ["Lu", "8d", 0.2475, 0.2498, 0.7514], ["O", "8d", 0.1081, 0.3505, 0.876], ["O", "8d", 0.1137, 0.1558, 0.3782], ["O", "8d", 0.1181, 0.1088, 0.6575], ["O", "8d", 0.1226, 0.3877, 0.1541], ["O", "8d", 0.1534, 0.379, 0.6152], ["O", "8d", 0.155, 0.1223, 0.1116]], "relaxed_in": "r²SCAN", "starting_structure": "a guess, made by putting other elements into another crystal's structure, and relaxing or resizing it with learned potentials"}, "ground_state": {"method": "r²SCAN", "program": "dft", "energy_above_hull_meV_per_atom": 9, "magnetic_order": "ferrimagnetic", "kind_of_order_is_decided_in_this_method": false}, "notes_on_the_results": {"notes": ["The conductivity would be 2% higher without four-phonon scattering, and unchanged in the relaxation-time approximation.", "Our own correction for the longest sound waves, which phono3py's mesh samples poorly, gives 15% of the conductivity.", "The grains' walls are taken to scatter every phonon. The conductivity in grains includes 0.69 W/(m K) of tunnelling, which was calculated again with the walls' scattering added to the modes' widths. The values by axis within one grain include tunnelling.", "Tunnelling isn't calculated again for the mean values without four-phonon scattering and with one isotope of each element, but is held at 0.68 W/(m K).", "By the fitted force constants, the lowest optical mode at Γ is 84 cm⁻¹, with 75% of its kinetic energy on Lu (72% on Lu2) and 22% on Gd; and the lowest mode of the waves that double the cell, at q = (0, 1/2, 1/2), is 53 cm⁻¹, with 54% of its kinetic energy on Gd (20% on Gd4 and 12% on Gd2) and 37% on Lu (27% on Lu2). A mode can be low because its atoms are heavy, so these shares needn't show which atom is held most loosely.", "A separate calculation of its harmonic spectrum, by frozen waves, found no imaginary mode at its own wavevectors.", "The remaining notes are on the crystal's structure and ground state.", "The magnetic order is undecided, since the lowest states are too close to rank with confidence."]}, "run_times": {"this_property": ["Drawing of randomly displaced supercells: 6 s on 4 vCPUs (AMD EPYC).", "r²SCAN single point, 74 runs (spin-polarised): from 45 s (120 atoms, 2 k-points) to 4.6 min (200 atoms, 4 k-points) on 16 vCPUs (AMD EPYC), summing to 2.8 h.", "PBEsol single point (40 atoms, 3×3×3 k-mesh, spin-polarised): 73 s on 4 vCPUs (AMD EPYC).", "PBEsol single point (40 atoms, 72 k-points, spin-polarised): 53 s on 16 vCPUs (AMD EPYC).", "PBEsol relaxation (40 atoms, 3×3×3 k-mesh, spin-polarised, 6 steps): 46 s on 16 vCPUs (AMD EPYC).", "PBEsol single point with band energies, 2 runs (40 atoms, 72 k-points, spin-polarised): 63 s (bands at 12 k-points) and 1.9 min (bands at 38 k-points) on 16 vCPUs (AMD EPYC).", "PBEsol DFPT permittivity and Born charges with their ground state (40 atoms, 3×3×3 k-mesh, further k-points of its own for the field's response, spin-polarised): 3.0 min on 16 vCPUs (AMD EPYC).", "phono3py and FourPhonon, phonon Boltzmann transport with three-phonon scattering and randomly sampled four-phonon processes, after a fit of force constants to given forces (40 atoms, 250 three-phonon q-points): 29 min on 16 vCPUs (AMD EPYC).", "Together these used 54 vCPU-hours."]}}